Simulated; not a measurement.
{"material": "amorphous SiO₂/largely crystalline HfO₂ with an oxide layer of 75% Pm and 25% Mg", "family": "dipole layers between amorphous silica and largely crystalline hafnia", "design": {"dopant": "Pm", "codopant": "Mg", "share": 25}, "added_cations_1e14_per_cm2": {"Mg": 1.81, "Pm": 5.44}, "method": "Learned potentials made this structure. NEP89 quenched the two films, and PET-MAD relaxed them, and then, with every mass set to 25 u, melted the middle of the stack at 5000 K, held it at 3200 K for 4.5 ps, cooled it to 1400 K in 9 ps and then to 100 K, and relaxed it. r²SCAN in our DFT code at 500 eV (PAW, Γ point, dipole correction) then relaxed it for up to 12 steps, towards 0.12 eV/Å. Atoms tagged 0 stayed where the potentials put them, and those tagged 2 moved as one body. The undoped stacks' and crystalline oxides' values were calculated beforehand in our DFT code, with the same PAW files. A threshold shift is the vacuum step of a blank, which is the same stack with a layer of HfO₂, less this stack's. The learned potential is poor for open 4f shells, so it melted La in place of Pm, and only the DFT relaxation tells the two apart. There Pm is trivalent, with its 4f electrons held in the core, so their levels are left out of the gap.", "check_against_measurements": "This method missed its check: for six elements, differences between mean shifts were 0.32 V off, where 0.25 was allowed and predicting no change gives 0.44. That supports a large change's direction, and not its size. The other quantities are unchecked. No measured shift was compared for Pm.", "limits": "There is no silicon channel, gate metal or fixed charge, and the layer was put at the interface by hand. The potentials have no explicit long-range electrostatics. PET-MAD's energies favour large dipoles more than r²SCAN's do, so it probably exaggerates differences between layers. The slab's free faces can set its gap. The melt's height is fixed by an assumed volume for each oxide, which the added thickness mostly repeats.", "note": "This is one small glass. Its step scatters from glass to glass by 0.6 to 1.2 V, depending on the layer, so only the mean of many is a prediction. A state's shares are as our DFT code divides it among the atoms, and another division would give other shares.", "caution": "Some of these results are doubtful; see the notes after them.", "zero_of_the_shifts": "The blank only adds HfO₂ to HfO₂, which should shift nothing, yet its vacuum step lies 0.26 ± 0.05 V from that of the stack with no layer, for an unknown cause. So the zero of these shifts is unsure by about that much, and those from the blank were mostly more negative than the measured ones.", "threshold_shift_of_all_cells_V": {"mean": -0.619, "standard_error": 0.078, "cells": 128, "mean_from_the_stack_with_no_layer": -0.355}, "r2SCAN": {"vacuum_step_hafnia_less_silica_eV": -2.08, "slab_gap_eV": 3.995, "highest_filled_state_shares": {"Si": 0.03, "O": 0.95, "Hf": 0.0, "Mg": 0.0, "Pm": 0.01}, "lowest_empty_state_shares": {"Si": 0.0, "O": 0.4, "Hf": 0.6, "Mg": 0.0, "Pm": 0.0}, "threshold_shift_V": 0.239, "largest_force_left_eV_per_angstrom": 0.06, "dopants": {"Mg": {"effective_coordination_number": 5.22, "oxygen_bond_angstrom": 2.069, "share_of_its_oxygens_on_Si": 0.64, "share_of_its_oxygens_on_Hf": 0.45}, "Pm": {"effective_coordination_number": 5.51, "oxygen_bond_angstrom": 2.386, "share_of_its_oxygens_on_Si": 0.67, "share_of_its_oxygens_on_Hf": 0.37}}, "Si_O_Si_bridges": 39, "oxygens_on_one_Si": 18, "O_O_bonds": 0}, "structure_from_the_learned_potentials": {"cell_angstrom": [10.5, 10.5, 29.0], "elements": "Si O O O O Si Si O O O Si O Si O O Si Si O Si Si O O O O O O O Si O O Si O O O O O O O Si O Si Si O O Si O Si O O O O Si O O O O Si O O O Si O O Si O O Si O O Si Si Si O O O O Hf O O Hf Hf O O O O O Hf O O O O O Hf O O O Hf O O O O O O Hf O O Hf Hf Hf O O O O O Hf O O Hf Hf Hf O O Hf O O Hf O O O O Hf Hf O O Hf O Hf O Hf Hf O Hf Hf O Mg Pm O Pm O O O O O O Pm Pm Mg O Pm O Pm O O", "tags": "1111101001001000110101010100110100111100100110101001001000011110010110111121112112111211121211222122111121221212211111122222212121221122221222221111111111111111111", "positions_angstrom": [[6.808, 3.092, 12.134], [6.057, 10.349, 13.822], [5.014, 6.46, 12.384], [10.105, 7.593, 13.256], [3.173, 4.853, 12.471], [1.683, 9.349, 5.874], [10.061, 5.72, 9.522], [3.358, 4.165, 8.47], [4.925, 0.256, 5.632], [7.535, 1.881, 13.054], [9.61, 0.079, 6.059], [5.833, 0.377, 8.099], [3.865, 1.885, 11.389], [0.012, 7.313, 8.751], [5.95, 8.423, 5.303], [5.747, 9.278, 8.369], [8.864, 2.825, 9.733], [2.48, 2.478, 12.02], [7.364, 8.308, 6.147], [5.09, 6.877, 16.613], [2.105, 6.207, 7.718], [4.001, 5.684, 16.648], [8.967, 1.576, 5.881], [8.65, 8.98, 14.897], [4.511, 8.769, 7.423], [7.588, 1.141, 15.653], [7.072, 8.589, 7.73], [4.584, 9.181, 5.829], [9.722, 4.119, 9.295], [0.462, 0.067, 12.232], [1.116, 0.447, 8.18], [4.082, 0.395, 12.042], [8.209, 4.13, 6.571], [3.106, 8.949, 5.151], [2.579, 3.403, 14.452], [4.486, 8.6, 13.397], [9.799, 1.74, 10.474], [5.628, 6.816, 15.016], [8.014, 2.541, 6.803], [8.266, 6.064, 8.471], [8.651, 7.624, 14.016], [0.682, 6.831, 7.346], [0.907, 7.991, 6.268], [9.127, 9.656, 10.551], [6.703, 1.234, 14.303], [1.533, 2.036, 8.165], [10.312, 0.211, 10.753], [8.243, 2.182, 8.375], [1.255, 5.381, 9.935], [2.145, 10.183, 7.186], [6.48, 2.259, 6.395], [5.657, 7.465, 13.487], [10.131, 0.107, 7.616], [10.202, 5.732, 6.69], [6.868, 4.293, 13.198], [7.892, 6.78, 5.978], [8.597, 5.654, 6.922], [3.987, 2.076, 7.205], [8.492, 9.428, 5.739], [9.462, 6.225, 10.924], [2.053, 3.741, 12.964], [3.694, 6.171, 10.119], [7.658, 3.228, 10.774], [5.31, 1.259, 6.836], [0.48, 10.253, 5.18], [3.646, 1.905, 9.792], [3.064, 2.584, 8.403], [1.081, 10.452, 9.714], [5.8, 8.833, 9.883], [2.675, 5.5, 9.038], [4.473, 10.233, 13.487], [3.5, 6.281, 11.74], [5.423, 2.09, 14.756], [0.573, 4.365, 12.984], [2.025, 9.315, 22.035], [9.524, 0.436, 17.921], [9.389, 0.061, 15.929], [7.177, 5.399, 20.124], [9.024, 9.315, 22.033], [3.775, 9.509, 18.362], [2.112, 6.842, 19.709], [3.775, 8.989, 23.848], [4.694, 8.38, 16.959], [0.387, 8.026, 20.03], [0.294, 0.158, 20.146], [2.021, 1.342, 21.833], [0.104, 4.166, 18.573], [1.767, 2.977, 18.054], [5.121, 0.548, 17.972], [5.524, 4.063, 22.033], [10.372, 4.384, 16.458], [9.025, 4.067, 22.037], [5.761, 6.942, 19.826], [3.665, 2.769, 19.753], [3.774, 1.296, 23.788], [0.273, 6.548, 23.798], [3.776, 10.428, 22.317], [8.739, 6.273, 14.936], [7.275, 6.547, 23.793], [2.026, 4.067, 22.032], [9.085, 5.688, 18.225], [7.263, 0.718, 20.104], [3.748, 0.194, 20.185], [5.388, 1.523, 19.722], [0.277, 3.737, 23.847], [7.334, 8.064, 19.923], [5.524, 7.842, 23.423], [0.273, 10.43, 22.318], [7.339, 4.508, 18.121], [7.273, 3.737, 23.849], [0.27, 2.682, 20.021], [0.274, 8.99, 23.846], [9.022, 1.343, 21.837], [3.81, 5.49, 19.963], [3.439, 4.208, 18.215], [4.05, 3.05, 16.723], [1.762, 5.52, 18.182], [9.115, 1.425, 19.679], [9.085, 7.065, 19.738], [9.024, 7.843, 23.424], [9.026, 6.594, 21.839], [3.776, 6.547, 23.795], [5.524, 2.591, 23.423], [5.522, 1.342, 21.837], [0.274, 1.297, 23.79], [2.007, 1.626, 19.731], [7.272, 8.988, 23.848], [0.262, 5.466, 20.205], [5.522, 6.59, 21.84], [9.474, 8.163, 17.955], [9.024, 2.592, 23.423], [2.023, 7.844, 23.427], [5.983, 3.121, 18.645], [8.749, 3.1, 18.586], [0.275, 5.182, 22.324], [5.525, 9.313, 22.031], [3.775, 5.18, 22.322], [7.275, 1.296, 23.794], [0.461, 9.421, 18.449], [7.275, 5.179, 22.322], [2.023, 6.594, 21.842], [2.025, 2.592, 23.419], [7.276, 10.43, 22.32], [3.774, 3.738, 23.847], [0.488, 6.158, 12.104], [7.91, 7.895, 10.131], [2.254, 7.219, 12.185], [4.848, 4.299, 14.657], [10.353, 1.572, 15.156], [5.226, 2.722, 11.81], [4.025, 8.042, 19.74], [0.598, 9.452, 16.116], [3.253, 0.063, 14.493], [6.135, 6.34, 17.804], [1.441, 9.159, 13.458], [9.008, 3.757, 14.742], [5.84, 2.113, 16.773], [2.131, 0.309, 18.13], [2.142, 1.693, 15.931], [2.079, 8.206, 18.127], [10.488, 6.745, 16.43], [7.238, 7.665, 13.09], [7.0, 3.952, 16.244]]}, "structure_after_r2SCAN": {"cell_angstrom": [10.5, 10.5, 29.0], "elements": "Si O O O O Si Si O O O Si O Si O O Si Si O Si Si O O O O O O O Si O O Si O O O O O O O Si O Si Si O O Si O Si O O O O Si O O O O Si O O O Si O O Si O O Si O O Si Si Si O O O O Hf O O Hf Hf O O O O O Hf O O O O O Hf O O O Hf O O O O O O Hf O O Hf Hf Hf O O O O O Hf O O Hf Hf Hf O O Hf O O Hf O O O O Hf Hf O O Hf O Hf O Hf Hf O Hf Hf O Mg Pm O Pm O O O O O O Pm Pm Mg O Pm O Pm O O", "tags": "1111101001001000110101010100110100111100100110101001001000011110010110111121112112111211121211222122111121221212211111122222212121221122221222221111111111111111111", "positions_angstrom": [[6.908, 3.302, 11.903], [6.292, 10.506, 13.683], [5.254, 6.712, 12.039], [10.43, 7.824, 13.148], [3.404, 5.12, 12.348], [1.683, 9.349, 5.874], [10.044, 5.751, 9.509], [3.358, 4.165, 8.47], [4.925, 0.256, 5.632], [7.687, 2.042, 12.685], [9.61, 0.079, 6.059], [5.833, 0.377, 8.099], [3.974, 2.064, 11.322], [0.012, 7.313, 8.751], [5.95, 8.423, 5.303], [5.747, 9.278, 8.369], [8.936, 2.893, 9.65], [2.621, 2.72, 11.963], [7.364, 8.308, 6.147], [5.462, 7.145, 16.192], [2.105, 6.207, 7.718], [4.38, 5.946, 16.272], [8.967, 1.576, 5.881], [8.816, 9.239, 14.592], [4.511, 8.769, 7.423], [7.905, 1.465, 15.282], [7.072, 8.589, 7.73], [4.584, 9.181, 5.829], [9.849, 4.15, 9.192], [0.499, 0.218, 12.256], [1.116, 0.447, 8.18], [4.228, 0.598, 11.994], [8.209, 4.13, 6.571], [3.106, 8.949, 5.151], [2.824, 3.773, 14.324], [4.702, 8.787, 13.21], [9.801, 1.814, 10.474], [5.97, 6.977, 14.618], [8.014, 2.541, 6.803], [8.266, 6.064, 8.471], [8.871, 7.897, 13.704], [0.682, 6.831, 7.346], [0.907, 7.991, 6.268], [9.168, 9.702, 10.592], [6.932, 1.445, 13.989], [1.533, 2.036, 8.165], [10.327, 0.284, 10.78], [8.243, 2.182, 8.375], [1.292, 5.473, 9.994], [2.145, 10.183, 7.186], [6.48, 2.259, 6.395], [5.917, 7.694, 13.134], [10.131, 0.107, 7.616], [10.202, 5.732, 6.69], [7.036, 4.485, 12.974], [7.892, 6.78, 5.978], [8.597, 5.654, 6.922], [3.987, 2.076, 7.205], [8.492, 9.428, 5.739], [9.466, 6.294, 10.909], [2.254, 4.045, 12.848], [3.768, 6.278, 9.945], [7.716, 3.496, 10.543], [5.31, 1.259, 6.836], [0.48, 10.253, 5.18], [3.669, 1.908, 9.76], [3.064, 2.584, 8.403], [1.079, 10.485, 9.724], [5.871, 8.828, 9.882], [2.675, 5.5, 9.038], [4.7, 10.41, 13.395], [3.698, 6.517, 11.546], [5.656, 2.315, 14.408], [0.763, 4.65, 12.865], [2.398, 9.672, 21.557], [9.883, 0.728, 17.446], [9.696, 0.371, 15.465], [7.563, 5.758, 19.672], [9.397, 9.672, 21.556], [4.148, 9.832, 17.855], [2.476, 7.17, 19.215], [4.148, 9.346, 23.37], [5.058, 8.656, 16.484], [0.759, 8.36, 19.556], [0.67, 0.478, 19.66], [2.394, 1.699, 21.356], [0.443, 4.488, 18.106], [2.09, 3.282, 17.589], [5.522, 0.845, 17.53], [5.897, 4.42, 21.556], [10.626, 4.699, 16.025], [9.398, 4.424, 21.559], [6.146, 7.3, 19.358], [4.001, 3.079, 19.312], [4.147, 1.653, 23.31], [0.646, 6.905, 23.32], [4.149, 10.785, 21.839], [8.877, 6.518, 14.59], [7.648, 6.904, 23.315], [2.398, 4.424, 21.554], [9.421, 6.01, 17.766], [7.63, 1.042, 19.648], [4.099, 0.513, 19.705], [5.74, 1.84, 19.264], [0.65, 4.094, 23.369], [7.711, 8.416, 19.46], [5.897, 8.199, 22.946], [0.646, 10.787, 21.84], [7.682, 4.82, 17.681], [7.646, 4.094, 23.371], [0.621, 3.004, 19.558], [0.646, 9.347, 23.369], [9.395, 1.7, 21.359], [4.16, 5.826, 19.514], [3.775, 4.509, 17.784], [4.399, 3.307, 16.36], [2.094, 5.842, 17.719], [9.479, 1.735, 19.198], [9.447, 7.387, 19.269], [9.397, 8.2, 22.946], [9.398, 6.951, 21.362], [4.149, 6.904, 23.318], [5.897, 2.948, 22.945], [5.895, 1.699, 21.359], [0.647, 1.654, 23.312], [2.35, 1.938, 19.253], [7.646, 9.345, 23.37], [0.606, 5.804, 19.736], [5.895, 6.947, 21.362], [9.83, 8.463, 17.49], [9.397, 2.948, 22.945], [2.396, 8.201, 22.95], [6.32, 3.471, 18.262], [9.083, 3.411, 18.154], [0.648, 5.539, 21.847], [5.898, 9.67, 21.554], [4.148, 5.537, 21.844], [7.648, 1.652, 23.316], [0.821, 9.708, 17.96], [7.648, 5.536, 21.844], [2.396, 6.951, 21.365], [2.398, 2.948, 22.942], [7.649, 10.786, 21.842], [4.147, 4.094, 23.37], [0.673, 6.412, 11.886], [8.0, 7.974, 9.999], [2.475, 7.47, 12.014], [5.11, 4.528, 14.384], [10.65, 1.962, 14.828], [5.318, 2.957, 11.62], [4.418, 8.384, 19.244], [0.894, 9.715, 15.586], [3.495, 0.222, 14.427], [6.533, 6.665, 17.364], [1.745, 9.352, 13.283], [9.269, 4.005, 14.368], [6.19, 2.423, 16.379], [2.492, 0.633, 17.624], [2.402, 1.984, 15.579], [2.459, 8.54, 17.654], [10.628, 6.992, 15.942], [7.496, 7.925, 12.706], [7.299, 4.212, 15.846]]}, "notes_on_the_results": {"known_limit": "Where our DFT code holds a lanthanide's 4f shell in the core, it uses pslibrary's PAW files with an added f projector. That projector was set by agreement with VASP, so a repeat in VASP isn't wholly independent. "}, "run_times": ["melt and quench of 2 cells with the learned potential PET-MAD, 64 runs (163 atoms): 2,687 to 6,973 s each on 4 vCPUs (AMD EPYC, Intel Xeon).", "r²SCAN relaxation in our DFT code, 128 runs (163 atoms): 160 to 1,145 s each on 16 vCPUs (AMD EPYC, Intel Xeon).", "HSE06 single point in our DFT code, 4 runs (163 atoms): 549 to 961 s each on 16 vCPUs (AMD EPYC, Intel Xeon)."]}